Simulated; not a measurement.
{"reaction": "[Zr(OH)₂(H₂O)₆]²⁺ + NH₂OH ⇌ [Zr(NH₂O)(OH)(H₂O)₅]²⁺ + 2 H₂O", "what": "Exchange of hydroxide, oxide or water for NH₂OH, to give Zr(IV) with 1 × hydroxylamine, at a net charge of +2", "ligand": {"name": "hydroxylamine", "as_a_neutral_molecule": "NH₂OH", "SMILES_without_its_movable_protons,_and_with_its_donors_numbered": "[NH2:1][O-:2]"}, "about": "An equilibrium in water at 25 °C and infinite dilution, of the sort that decides what wet etches, cleans and polishes dissolve and keep in solution. A complex here has one central atom, and is given in its lowest form found, with whatever number of bound waters that has. Ions and ligands are crossed to fill series, so many of these species would really precipitate, polymerise or react further, or form too slowly to be seen, and none of that is considered.", "series": ["Exchange of hydroxide, oxide or water for NH₂OH, to give M(IV) with 1 × hydroxylamine, at a net charge of +2", "Exchange of hydroxide, oxide or water for L, with a charge of 0, to give Zr(IV) with 1 × L, at a net charge of +2", "Exchange of hydroxide, oxide or water for NH₂OH, to give Zr(IV) with n × hydroxylamine, at a net charge of +2", "Exchange of hydroxide, oxide or water for NH₂OH, to give Zr(IV) with 1 × hydroxylamine, at a net charge of q"], "method": {"solvent": "There are two models of the water, both inside a continuum. The fuller one gives each solute 12 explicit outer waters, beyond any that are bound to its centre. The other has no outer waters. The continuum has no hydrogen bonds, and hydrates small or highly charged ions too weakly, so without outer waters a reaction that neutralises charge is often too favourable by many powers of ten.", "structures": "The learned potential OrbMol-v2, with a cheap continuum and corrections from DFT, searched the number of bound waters, the donors, the protons' places, the shape and the conformation. The lowest forms were then relaxed in B3LYP-D4 by PySCF, in C-PCM water with SMD's radii, with def2-SVP on H to F, def2-TZVP on heavier atoms (less the main groups' f functions), and diffuse functions on N, chalcogens and halogens. They were ranked by their free energy in ωB97M-V, the main method, less 8 kJ/mol for each bound water, which is our estimate of its gain from outer waters. The lowest was given outer waters, as were any close second and any likely form with one or two more bound waters, which may last only among outer ones. The lowest of those was then taken, by that method and the potential's vibrations, or by DFT's own where those were in doubt. It's used in every method. The model with no outer waters uses the form from which that cluster was begun, which needn't be its own lowest. Except under its clusters, a species is described below as it is with no outer waters.", "outer_waters": "The learned potential searched about 250 arrangements of the outer waters on that form, and B3LYP-D4 relaxed the whole of the likeliest cluster in which the solute keeps its protons and ligands. Its vibrations are from one-sided differences of DFT's forces, less the potential's estimate of their anharmonic error. A solute X has the chemical potential of X(H₂O)₁₂, less that of (H₂O)₁₂ at a twelfth of the liquid's concentration. One minimum so stands for the liquid's many arrangements. Bound waters may come off as it relaxes, which leaves more than 12 outer ones, and those further ones are subtracted at water's own chemical potential. The solute's conformation isn't searched again among the waters, so it may keep an inner hydrogen bond that they would really open. A free ligand, or an ion with only water's ligands, usually has the mean of two or three independent searches. Any CCSD(T) value with outer waters is ωB97M-V's, plus what CCSD(T) changes in the reaction without them, in which each proton is for this counted as H₃O⁺ less H₂O. There is none if a species has another form among the waters.", "free_energies": "All methods share the terms for nuclear motion: a rigid rotor with B3LYP-D4's unscaled harmonic vibrations, from differences of its forces, with Grimme's free-rotor entropy for modes under about 100 cm⁻¹. Small imaginary wavenumbers, which waters' nearly free turns often give, count as real. The terms include the spin's multiplicity and the symmetry number, which for a complex and its clusters is that of its donors on the nearest ideal polyhedron, halved if it's chiral and its ligand isn't. A linear complex has the whole molecule's, if that is larger. Other forms, conformers and orbital degeneracy aren't counted. Solutes are at 1 mol/L, and water is the pure liquid.", "stand_ins": "So it searched again, with a closed-shell element standing in for the centre, for the outer waters of [Zr(OH)₂(H₂O)₆]²⁺, and for the outer waters of [Zr(NH₂O)(OH)(H₂O)₅]²⁺. DFT relaxed both results with the real element, and the second was taken if it was clearly lower or a new form.", "energies": "Final energies are single points by PySCF, in the def2-TZVPD basis with density fitting, in SMD's continuum of water at 25 °C, with SMD18's radii for Br and I and at least 2 Å for each metal. Elements past Kr have def2's scalar-relativistic core potentials, and there is no other relativity, no spin–orbit coupling and no counterpoise correction. The second continuum is C-PCM, with 1.2 times the van der Waals radii (1.32 Å for H, and at least 2.4 Å for metals) and no surface tensions. The values in a vacuum are on the same structures. There most ions with two or more negative charges don't bind their last electrons, which only the basis holds in. CCSD(T) is a composite estimate of its basis limit in a vacuum, with ωB97M-V's solvation energy added: Hartree–Fock in quadruple zeta, MP2's correlation extrapolated from triple and quadruple zeta (both by PySCF), and Psi4's DLPNO-CCSD(T) less its local MP2 in triple zeta, with its normal cut-offs, but for a tight one on pairs and looser ones on triples. The bases are jun-cc-pV(n+d)Z for H, B to F and Al to Cl, cc-pwCVnZ for the d block, and aug-cc-pwCVnZ less its highest diffuse shell for the heavier p block, with core potentials from Cu on. The d block's outer cores and the heavier p block's d shells are correlated, and other cores are frozen. On 14 small reactions of ours, the local approximation was 0.014 eV (0.6% of their mean size) from canonical CCSD(T) on average, and at most 0.04 eV (3%), and bound every complex a little too weakly. ", "water": "With outer waters, a water molecule's chemical potential is the step from (H₂O)₁₂ to (H₂O)₁₃, by the means of about 16 searches of each. Without them, it's that of one molecule in the continuum, at 55.34 mol/L.", "properties": "Charges, spins and Wiberg's bond orders are of ωB97M-V's orbitals in SMD, in intrinsic atomic orbitals that are built on the free atoms' Hartree–Fock orbitals. The frontier levels are that calculation's too, where the lowest empty one is often a diffuse state, and the dipole is about the centre of mass.", "tests": "Of 464 species that were searched again with twice the starts, 13 came out over 14 kJ/mol lower with outer waters, which is 2.5 powers of ten in a constant, and 13 as much higher. The largest fall was 25 kJ/mol. Of 925 searches of outer waters on ions that had several, 1 ended over 25 kJ/mol above their middle one, or the lower of two. Such a stray is left out, but wouldn't be noticed in a complex with a ligand, which nearly always has only one. In 189 reactions with no outer waters, ωB97M-V/def2-QZVPPD was 2.9 kJ/mol from the main method on average (4.2% of their free energies' mean size). In 189 reactions with no outer waters, ωB97M-V by Psi4 was 0.9 kJ/mol from the main method on average (1.3% of their free energies' mean size).", "runs": "The runs below include those on rival forms, whose warnings needn't apply to the forms that are used."}, "results": [{"model": "with 12 outer waters", "equation": "[Zr(OH)₂(H₂O)₆]²⁺ + NH₂OH ⇌ [Zr(NH₂O)(OH)(H₂O)₅]²⁺ + 2 H₂O", "known_error": "We found too few measured constants of this sort to check it. As a rough guide, this is the check of our binding constants. Against 553 binding constants that were measured, or follow from measured constants, ωB97M-V's values with 12 outer waters were 2.5 powers of ten off on average (50% of their mean size), with a mean error of +1.8.", "scatter": "Independent searches of one solute's outer waters scatter by about 6 kJ/mol, which here is a standard deviation of about 1.4 in the value.", "log₁₀ K of exchange": {"ωB97M-V": 5.6, "PBE0-D3(BJ)": 9.0, "r²SCAN-D4": 7.2, "CCSD(T)": 7.1}, "agreement": "The 4 methods agree in sign, and span 3.4, or 61% of ωB97M-V's value. They share the structures and the model of the water, whose errors aren't in that spread."}, {"model": "with no outer waters", "equation": "[Zr(OH)₂(H₂O)₆]²⁺ + NH₂OH ⇌ [Zr(NH₂O)(OH)(H₂O)₅]²⁺ + 2 H₂O", "known_error": "We found too few measured constants of this sort to check it. As a rough guide, this is the check of our binding constants. Against 553 binding constants that were measured, or follow from measured constants, ωB97M-V's values with no outer waters were 9.3 powers of ten off on average (185% of their mean size), with a mean error of +9.3.", "log₁₀ K of exchange": {"ωB97M-V": 7.3, "PBE0-D3(BJ)": 9.3, "r²SCAN-D4": 8.3, "LC-ωPBE-D3(BJ)": 9.0, "CCSD(T)": 8.8}, "agreement": "The 5 methods agree in sign, and span 2.0, or 27% of ωB97M-V's value. They share the structures and the model of the water, whose errors aren't in that spread.", "in_another_continuum": {"ωB97M-V in C-PCM": 7.5}}], "free_energy's_parts_kJ_per_mol": {"ωB97M-V energy in a vacuum": -11.7, "ωB97M-V SMD solvation": -11.9, "B3LYP-D4 nuclear motion, with spin and symmetry": -18.3, "total with no outer waters": -41.8, "ωB97M-V change to the model with outer waters": 10.0, "total with 12 outer waters": -31.9}, "species": [{"species": "[Zr(OH)₂(H₂O)₆]²⁺", "spin": "singlet", "coordination_number": 8, "shape": "dodecahedral", "bonds_to_the_centre": [{"donor": "OH", "B3LYP-D4_lengths_Å": [1.996, 2.001], "ωB97M-V_bond_orders": [0.89, 0.87]}, {"donor": "H₂O", "B3LYP-D4_lengths_Å": [2.3, 2.323, 2.332, 2.338, 2.381, 2.392], "ωB97M-V_bond_orders": [0.33, 0.32, 0.32, 0.32, 0.28, 0.27]}], "ωB97M-V_charges_e": {"Zr": 1.77, "H₂O, on average": 0.18, "OH, on average": -0.44}, "most_positive_proton": {"on": "O", "ωB97M-V_charge_e": 0.444, "B3LYP-D4_bond_length_Å": 0.972}, "ωB97M-V_levels_eV": {"highest filled": -11.054, "lowest empty": 0.344}, "ωB97M-V_dipole_D": 14.17, "ωB97M-V_SMD_solvation_energy_kJ_per_mol": -979.8, "CCSD_T1_diagnostic": 0.0147, "B3LYP-D4_zero_point_energy_kJ_per_mol": 458.8, "symmetry_number": 1.0, "searched": {"relaxations by the learned potential": 264, "constitutions ranked by DFT": 17, "forms that DFT began to relax": 6}, "other_forms": [{"form": "[Zr(OH)₂(H₂O)₅]²⁺", "spin": "singlet", "shape": "pentagonal bipyramidal", "donors": {"H₂O": 5, "OH": 2}, "free_energy_above_it_with_no_outer_waters_kJ_per_mol": {"ωB97M-V": -6.2, "PBE0-D3(BJ)": -12.3, "r²SCAN-D4": -5.9, "LC-ωPBE-D3(BJ)": -12.0}}, {"form": "[Zr(OH)₂(H₂O)₄]²⁺", "spin": "singlet", "shape": "octahedral", "donors": {"H₂O": 4, "OH": 2}, "free_energy_above_it_with_no_outer_waters_kJ_per_mol": {"ωB97M-V": -8.0, "PBE0-D3(BJ)": -19.2, "r²SCAN-D4": -4.3, "LC-ωPBE-D3(BJ)": -20.5}}], "forms_compared_with_outer_waters": {"about": "Each is from its own search, and as DFT left it. Their free energies are by ωB97M-V and the learned potential's vibrations, and are unsure by about 10 kJ/mol. ", "forms": [{"form": "[Zr(OH)₂(H₂O)₆]²⁺", "spin": "singlet", "shape": "dodecahedral", "donors": {"H₂O": 6, "OH": 2}, "free_energy_kJ_per_mol": 0}, {"form": "[Zr(OH)₂(H₂O)₅]²⁺", "spin": "singlet", "shape": "capped trigonal prismatic", "donors": {"H₂O": 5, "OH": 2}, "free_energy_kJ_per_mol": 5}]}, "its_clusters_with_outer_waters": [{"hydrogen_bonds_given_to_the_outer_waters": 10, "hydrogen_bonds_taken_from_them": 3, "ωB97M-V_charge_on_them_e": 0.53, "B3LYP-D4_bonds_to_the_centre_Å": {"OH": [2.053, 2.084], "H₂O": [2.242, 2.257, 2.299, 2.326, 2.329, 2.366]}, "ωB97M-V_chemical_potential_less_that_with_no_outer_waters_kJ_per_mol": -45.2}, {"hydrogen_bonds_given_to_the_outer_waters": 12, "hydrogen_bonds_taken_from_them": 3, "ωB97M-V_charge_on_them_e": 0.61, "B3LYP-D4_bonds_to_the_centre_Å": {"OH": [2.061, 2.082], "H₂O": [2.25, 2.255, 2.301, 2.322, 2.337, 2.343]}, "ωB97M-V_chemical_potential_less_that_with_no_outer_waters_kJ_per_mol": -49.7}]}, {"species": "NH₂OH", "spin": "singlet", "the_ligands'_movable_protons_are_on": {"O on N": 1}, "most_positive_proton": {"on": "O", "ωB97M-V_charge_e": 0.421, "B3LYP-D4_bond_length_Å": 0.969}, "ωB97M-V_most_negative_donor's_charge_e": -0.55, "ωB97M-V_levels_eV": {"highest filled": -10.035, "lowest empty": 1.509}, "ωB97M-V_dipole_D": 0.78, "ωB97M-V_SMD_solvation_energy_kJ_per_mol": -21.9, "CCSD_T1_diagnostic": 0.0104, "B3LYP-D4_zero_point_energy_kJ_per_mol": 104.1, "symmetry_number": 1, "searched": {"relaxations by the learned potential": 132, "constitutions ranked by DFT": 2, "forms that DFT began to relax": 3}, "its_clusters_with_outer_waters": [{"hydrogen_bonds_given_to_the_outer_waters": 2, "hydrogen_bonds_taken_from_them": 2, "ωB97M-V_charge_on_them_e": -0.06, "ωB97M-V_chemical_potential_less_that_with_no_outer_waters_kJ_per_mol": 6.5}, {"hydrogen_bonds_given_to_the_outer_waters": 2, "hydrogen_bonds_taken_from_them": 2, "ωB97M-V_charge_on_them_e": -0.05, "ωB97M-V_chemical_potential_less_that_with_no_outer_waters_kJ_per_mol": 9.8}, {"hydrogen_bonds_given_to_the_outer_waters": 1, "hydrogen_bonds_taken_from_them": 2, "ωB97M-V_charge_on_them_e": -0.06, "ωB97M-V_chemical_potential_less_that_with_no_outer_waters_kJ_per_mol": 15.2}]}, {"species": "[Zr(NH₂O)(OH)(H₂O)₅]²⁺", "spin": "singlet", "coordination_number": 8, "shape": "distorted dodecahedral", "bonds_to_the_centre": [{"donor": "O on N of NH₂O", "B3LYP-D4_lengths_Å": [2.051], "ωB97M-V_bond_orders": [0.71]}, {"donor": "amine N of NH₂O", "B3LYP-D4_lengths_Å": [2.225], "ωB97M-V_bond_orders": [0.46]}, {"donor": "OH", "B3LYP-D4_lengths_Å": [2.007], "ωB97M-V_bond_orders": [0.87]}, {"donor": "H₂O", "B3LYP-D4_lengths_Å": [2.281, 2.288, 2.309, 2.322, 2.358], "ωB97M-V_bond_orders": [0.34, 0.34, 0.33, 0.32, 0.3]}], "ωB97M-V_charges_e": {"Zr": 1.71, "NH₂O": -0.25, "H₂O, on average": 0.2, "OH": -0.44}, "most_positive_proton": {"on": "O", "ωB97M-V_charge_e": 0.446, "B3LYP-D4_bond_length_Å": 0.972}, "ωB97M-V_levels_eV": {"highest filled": -10.428, "lowest empty": 0.378}, "ωB97M-V_dipole_D": 11.7, "ωB97M-V_SMD_solvation_energy_kJ_per_mol": -952.0, "CCSD_T1_diagnostic": 0.0157, "B3LYP-D4_zero_point_energy_kJ_per_mol": 440.1, "symmetry_number": 0.5, "searched": {"relaxations by the learned potential": 352, "constitutions ranked by DFT": 58, "forms that DFT began to relax": 10}, "other_forms": [{"form": "[Zr(NH₂O)(OH)(H₂O)₄]²⁺", "spin": "singlet", "shape": "pentagonal bipyramidal", "donors": {"amine N of NH₂O": 1, "O on N of NH₂O": 1, "H₂O": 4, "OH": 1}, "free_energy_above_it_with_no_outer_waters_kJ_per_mol": {"ωB97M-V": -6.0, "PBE0-D3(BJ)": -11.1, "r²SCAN-D4": -4.0, "LC-ωPBE-D3(BJ)": -12.5}}, {"form": "[Zr(NH₂OH)(OH)₂(H₂O)₄]²⁺", "spin": "singlet", "shape": "pentagonal bipyramidal", "donors": {"O on N of NH₂OH": 1, "H₂O": 4, "OH": 2}, "the_ligands'_movable_protons_are_on": {"amine N": 1}, "free_energy_above_it_with_no_outer_waters_kJ_per_mol": {"ωB97M-V": 4.4, "PBE0-D3(BJ)": 3.0, "r²SCAN-D4": 2.9, "LC-ωPBE-D3(BJ)": 3.5}}, {"form": "[Zr(NH₂OH)(OH)₂(H₂O)₃]²⁺", "spin": "singlet", "shape": "octahedral", "donors": {"O on N of NH₂OH": 1, "H₂O": 3, "OH": 2}, "the_ligands'_movable_protons_are_on": {"amine N": 1}, "free_energy_above_it_with_no_outer_waters_kJ_per_mol": {"ωB97M-V": 7.1, "PBE0-D3(BJ)": 0.4, "r²SCAN-D4": 9.4, "LC-ωPBE-D3(BJ)": -1.0}}], "B3LYP-D4_harmonic_wavenumbers_cm⁻¹": "51 76 96 121 126 136 153 156 165 172 178 182 195 203 230 244 265 278 282 290 298 309 321 338 344 366 428 439 467 511 542 556 565 576 611 623 647 683 968 1113 1246 1537 1566 1570 1574 1584 1595 3441 3540 3735 3739 3740 3742 3744 3809 3812 3818 3818 3824 3831", "B3LYP-D4_atoms_Å": "Zr 0.000 0.000 0.000; N -2.006 0.737 -0.621; O -1.016 0.735 -1.622; H -2.343 1.688 -0.441; H -2.782 0.118 -0.874; O -1.128 -1.983 -0.169; O 1.880 1.025 -0.864; O -1.066 -0.511 1.998; O 0.866 -1.303 -1.765; O 0.267 1.728 0.985; O 1.580 -1.241 1.080; H 2.515 -1.138 0.835; H 2.246 1.727 -0.300; H 1.748 -1.695 -1.651; H -1.512 -2.405 0.616; H -0.305 1.975 1.726; H -1.770 0.097 2.279; H 0.868 -0.887 -2.643; H 1.432 -2.192 1.215; H -0.765 -2.680 -0.739; H 2.631 0.523 -1.221; H -0.469 -0.590 2.762", "forms_compared_with_outer_waters": {"about": "Each is from its own search, and as DFT left it. Their free energies are by ωB97M-V and the learned potential's vibrations, and are unsure by about 10 kJ/mol. ", "forms": [{"form": "[Zr(NH₂O)(OH)(H₂O)₅]²⁺", "spin": "singlet", "shape": "dodecahedral", "donors": {"amine N of NH₂O": 1, "O on N of NH₂O": 1, "H₂O": 5, "OH": 1}, "free_energy_kJ_per_mol": 0}, {"form": "[Zr(NH₂O)(OH)(H₂O)₄]²⁺", "spin": "singlet", "shape": "pentagonal bipyramidal", "donors": {"amine N of NH₂O": 1, "O on N of NH₂O": 1, "H₂O": 4, "OH": 1}, "free_energy_kJ_per_mol": 10}]}, "its_clusters_with_outer_waters": [{"hydrogen_bonds_given_to_the_outer_waters": 9, "hydrogen_bonds_taken_from_them": 2, "ωB97M-V_charge_on_them_e": 0.53, "B3LYP-D4_bonds_to_the_centre_Å": {"O on N of NH₂O": [2.081], "amine N of NH₂O": [2.254], "OH": [2.038], "H₂O": [2.203, 2.255, 2.288, 2.313, 2.344]}, "ωB97M-V_chemical_potential_less_that_with_no_outer_waters_kJ_per_mol": -45.0}], "the_first_cluster's_B3LYP-D4_atoms_Å": "Zr 0.000 0.000 0.000; N -1.859 1.136 -0.580; O -0.982 0.822 -1.640; H -1.965 2.151 -0.491; H -2.769 0.689 -0.724; O -1.518 -1.667 0.010; O 2.007 0.725 -0.969; O -0.948 -0.119 2.106; O 0.704 -1.388 -1.677; O 0.589 1.754 0.855; O 1.381 -1.352 1.058; H 2.361 -1.208 1.081; H 2.590 1.275 -0.422; H 1.373 -2.098 -1.517; H -1.641 -2.170 0.849; H 0.005 2.239 1.475; H -1.144 -1.031 2.422; H 0.196 -1.622 -2.493; H 1.184 -2.301 1.280; H -1.579 -2.352 -0.726; H 2.562 0.056 -1.400; H -0.399 0.289 2.823; O -0.822 3.169 2.887; H -0.448 2.503 3.502; H -1.778 3.012 2.904; O 0.417 -4.992 -0.790; H 1.224 -4.536 -1.133; H 0.548 -5.936 -0.965; O -0.738 -2.069 -3.872; H -1.270 -1.256 -4.079; H -0.273 -2.314 -4.685; O 3.750 -3.588 1.175; H 4.553 -4.112 1.317; H 3.981 -2.669 1.422; O 0.542 1.041 4.076; H 1.447 1.139 3.697; H 0.644 0.620 4.943; O 1.012 -3.940 1.701; H 1.987 -4.033 1.737; H 0.747 -4.405 0.871; O 2.735 1.425 2.443; H 3.207 2.265 2.551; H 1.997 1.606 1.792; O -1.381 -2.777 2.492; H -2.010 -3.300 3.011; H -0.551 -3.298 2.429; O 3.979 -0.757 1.390; H 4.444 -0.481 0.585; H 3.668 0.083 1.816; O -1.743 -3.584 -1.785; H -1.442 -3.178 -2.627; H -0.999 -4.166 -1.502; O -2.162 0.215 -3.990; H -1.914 0.875 -4.654; H -1.741 0.520 -3.146; O 2.550 -3.386 -1.320; H 3.064 -3.459 -0.479; H 3.191 -3.499 -2.038"}], "run_times": ["a search by a learned potential (OrbMol-v2, with a cheap continuum), with single points by B3LYP-D4 in C-PCM water in PySCF, 3 runs (3 to 26 atoms): 18 to 331 s each on 8 vCPUs (AMD EPYC).", "relaxation of the likeliest forms by B3LYP-D4 in C-PCM water, in PySCF, 4 runs (20 to 26 atoms): 78 to 623 s each on 8 vCPUs (AMD EPYC, Intel Xeon).", "a search by a learned potential (OrbMol-v2, with a cheap continuum), with single points and forces by B3LYP-D4 in C-PCM water in PySCF, 3 runs (26 to 28 atoms): 395 to 815 s each on 8 vCPUs (AMD EPYC, Intel Xeon).", "relaxation of the likeliest forms by B3LYP-D4 in C-PCM water, in PySCF, 2 runs (3 to 5 atoms): 17 to 33 s each on 4 vCPUs (AMD EPYC).", "vibrations by B3LYP-D4 in C-PCM water, in PySCF, 2 runs (3 to 5 atoms): 5 to 11 s each on 4 vCPUs (AMD EPYC).", "def2-TZVPD single points in PySCF, in four functionals in SMD water, and in ωB97M-V also in C-PCM and a vacuum, 12 runs (3 to 23 atoms): 11 to 787 s each on 4 vCPUs (AMD EPYC, Intel Xeon).", "vibrations by B3LYP-D4 in C-PCM water, in PySCF, 8 runs (17 to 23 atoms): 236 to 598 s each on 16 vCPUs (AMD EPYC, Intel Xeon).", "a search of outer waters by a learned potential (OrbMol-v2, with a cheap continuum), 9 runs (41 to 59 atoms): 557 to 1,175 s each on 32 vCPUs (AMD EPYC, Intel Xeon).", "relaxation with outer waters by B3LYP-D4 in C-PCM water, in PySCF, 15 runs (41 to 59 atoms): 406 to 1,920 s each on 16 vCPUs (AMD EPYC, Intel Xeon).", "a search of outer waters by a learned potential (OrbMol-v2, with a cheap continuum), with a closed-shell stand-in for the centre, 6 runs (55 to 59 atoms): 1,024 to 1,764 s each on 32 vCPUs (AMD EPYC, Intel Xeon).", "def2-TZVPD single points in PySCF, in three functionals in SMD water, 3 runs (58 to 59 atoms): 894 to 949 s each on 32 vCPUs (AMD EPYC).", "def2-TZVPD single points in PySCF, in three functionals in SMD water, 3 runs (55 to 56 atoms): 993 to 1,164 s each on 16 vCPUs (AMD EPYC).", "vibrations with outer waters by B3LYP-D4 in C-PCM water, in PySCF, 12 runs (41 to 59 atoms): 809 to 2,453 s each on 32 vCPUs (AMD EPYC, Intel Xeon).", "def2-TZVPD single points in PySCF, in three functionals in SMD water, 3 runs (41 atoms): 702 to 901 s each on 8 vCPUs (AMD EPYC, Intel Xeon)."]}